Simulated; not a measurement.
{"film": "amorphous SiO₂ of low density", "guest": "W", "method": "Plane-wave PAW DFT in our DFT code, at Γ, in fixed periodic cells with one added atom of the guest. Many starts were proposed by a learned potential, and r²SCAN found every structure here, with a cutoff of 330 eV, coarse grids and a held total spin. Energies are single points at those structures, with a free spin and the program's search for lower electronic states, in r²SCAN, r²SCAN+rVV10 and PBEsol at 570 eV, and in HSE06 and DD-PBE0 at 510 eV. (The cutoffs are smooth, and the program's warnings quote their upper ends, 10% higher.) Another method may prefer another site, spin or path than r²SCAN's. DD-PBE0 is PBE0 with 1/ε∞ of exact exchange, here 0.51. A full shell with a wide gap was tested for a magnetic state only in r²SCAN. There is no spin–orbit coupling, and no thermal or zero-point term. A cell's highest filled and lowest empty Kohn–Sham levels are given where they lie at the guest, shifted for its images, which can put them outside the gap.", "cells": "The film is modelled by 5 periodic cells, with no surface, which were chosen from 12 for a low energy and a wide gap. Each was built from chosen groups, with no dangling bond, by Wooten, Winer and Weaire's bond switching on our own rough springs, at a chosen 1.8 g/cm³, so its chemistry is assumed, and a deposited film has more defects. The learned potential PET-MAD-S 1.6 then relaxed each, with or without a brief anneal, and kept whichever of 60 or more local disturbances lowered it, and r²SCAN+rVV10 relaxed it to zero stress. This record uses 2 of them.", "check_against_measurements": "We found no measured energy of solution or charge level to check these against. Ten ions' bonds in silica, two silicate glasses and As₂Se₃ were a mean of 3.7% from those in X-ray absorption, and mostly too long, which missed our mark of 3%. The measured ions have compensating charges nearby, which these lack, and six are in a glass of another composition.", "known_errors": "Cells scatter by a median 0.14 eV, and in 10 trials another seed's first search moved the stablest energy by a mean of 0.15 eV (each about 6% of a typical one), and at worst by 0.65 eV. In cells four times as large, 9 energies at charge +1 moved by a mean of 0.02 eV (about 1%), 16 at +2 by 0.10 eV (2%), and 10 at higher charges by 0.25 eV (5%), and at worst by 0.53 eV. About a tenth of charged sites have a potential that is centred away from the guest, and can be further off. VASP's r²SCAN, at the same structures, differed from 21 energies of solution by a mean of 0.04 eV (1.5%). A search twice as hard found a site over 0.1 eV lower for 16 of 81 charges, and ended that much higher for 3. Real films have rarer and deeper sites, and other defects, than a few small cells do, and their density may differ.", "film_alone": {"atoms_in_a_cell": {"Si": 36, "O": 72}, "density_g_per_cm3": 1.97, "r²SCAN_permittivity_at_Γ_as_a_median_of_three_cells": {"static": 3.31, "optical": 1.98}, "gap_at_Γ_eV": {"r²SCAN": 6.48, "r²SCAN+rVV10": 6.36, "PBEsol": 5.73, "HSE06": 7.53, "DD-PBE0": 10.99}}, "definitions": "An energy of solution is that of moving one atom from its own crystal (bcc W, relaxed in each semilocal method on a dense mesh), or from the vacuum, to the lowest site found in a cell. Any electrons go to or from the middle of that method's gap. A real contact sets another Fermi level, and each eV higher adds the charge × 1 eV, so a negative energy needn't mean that the metal dissolves. A charge is the whole cell's, and needn't be the guest's oxidation state. Its images are corrected by Kumagai and Oba's scheme. Charges from 0 to +2 were tried. A learned potential relaxed over 100 starts in a cell, in its voids and its bonds, and at each charge r²SCAN relaxed the lowest few and some others. The guest replaces no atom, so a slow reaction with the film could end lower. A charge has values only if r²SCAN leaves no loose electron, hole or spin in the film in at least half of the cells, though the film's own bonds may take up or give a pair of electrons. A level under 0 or over the gap lies in a band. Two of the film's atoms count as bonded up to 0.33 Å over their covalent radii's sum, unless both are Si, Ge, B or P and they share two or more N, O or C neighbours. A bond is listed as broken or made only if their distance also changes by over 0.5 Å, and a metal's contacts with metals, Si or Ge aren't listed.", "stablest_charge_at_mid-gap": {"r²SCAN": "0", "r²SCAN+rVV10": "0", "PBEsol": "0", "HSE06": "0", "DD-PBE0": "+2"}, "its_mean_energy_of_solution_eV": {"from_its_crystal": {"r²SCAN": 5.53, "r²SCAN+rVV10": 5.65, "PBEsol": 5.47}, "from_the_free_atom": {"r²SCAN": -2.39, "r²SCAN+rVV10": -2.71, "PBEsol": -3.68, "HSE06": -2.09, "DD-PBE0": -2.15}}, "references'_moments_μB": {"the_free_atom": 6.0}, "mean_charge_levels_over_the_valence_edge_eV": {"r²SCAN": {"+2/+1": 2.13, "+1/0": 2.77}, "r²SCAN+rVV10": {"+2/+1": 2.17, "+1/0": 2.8}, "PBEsol": {"+2/+1": 1.07, "+1/0": 2.36}, "HSE06": {"+2/+1": 3.16, "+1/0": 3.51}, "DD-PBE0": {"+2/0": 6.06}}, "methods_agree_on": {"the_stablest_charge": false, "the_sign_from_its_crystal": true, "the_sign_from_the_free_atom": true}, "by_charge": {"0": {"mean_from_its_crystal_eV": {"r²SCAN": 5.53, "r²SCAN+rVV10": 5.65, "PBEsol": 5.47}, "mean_from_the_free_atom_eV": {"r²SCAN": -2.39, "r²SCAN+rVV10": -2.71, "PBEsol": -3.68, "HSE06": -2.09, "DD-PBE0": -1.01}, "r²SCAN_lowest_sites": {"cell 1": {"from_its_crystal_eV": 5.46, "film's_bonds_changed": {"broken": {"Si–O": 2}}, "neighbours_Å": "O 1.85, O 1.86, Si 2.49, Si 2.50", "guest's_Bader_charge_e": 1.14, "cell's_moment_μB": 0, "highest_filled_level": {"over_the_film's_valence_edge_eV": 3.06, "share_on_the_guest": 0.78}, "lowest_empty_level": {"over_the_film's_valence_edge_eV": 4.79, "share_on_the_guest": 0.6}, "atoms_within_3.6_Å_of_the_guest_xyz": "O 0.69 1.25 1.17; O -0.64 -1.17 -1.29; Si -2.06 0.19 1.39; Si 0.30 1.83 -1.68; Si 0.69 2.88 0.83; O 1.00 3.01 -0.75; O -2.20 -1.24 2.23; O -3.33 0.40 0.41; O 1.38 1.45 -2.85; Si -1.05 -2.42 -2.29; O -1.02 2.49 -2.35"}, "cell 2": {"from_its_crystal_eV": 5.6, "film's_bonds_changed": {"broken": {"Si–O": 2}}, "neighbours_Å": "O 1.68, O 2.15, Si 2.37, Si 2.42, O 2.69", "guest's_Bader_charge_e": 1.08, "cell's_moment_μB": 0, "highest_filled_level": {"over_the_film's_valence_edge_eV": 3.22, "share_on_the_guest": 0.68}, "lowest_empty_level": {"over_the_film's_valence_edge_eV": 5.26, "share_on_the_guest": 0.56}, "atoms_within_3.6_Å_of_the_guest_xyz": "O 1.34 0.56 0.84; O -0.62 -0.43 -2.01; Si -1.93 1.06 0.89; Si -0.45 -1.80 1.56; O -2.62 0.29 -0.53; Si -2.29 0.02 -2.08; Si 0.46 -0.71 -3.27; O 0.79 -2.87 1.63; O -1.78 -2.72 1.15; O -0.66 -1.42 3.16; O 1.45 0.57 -3.17; O -2.25 2.66 0.71"}}}, "+1": {"mean_from_its_crystal_eV": {"r²SCAN": 6.0, "r²SCAN+rVV10": 6.02, "PBEsol": 5.97}, "mean_from_the_free_atom_eV": {"r²SCAN": -1.92, "r²SCAN+rVV10": -2.33, "PBEsol": -3.18, "HSE06": -1.83, "DD-PBE0": -1.31}, "r²SCAN_lowest_sites": {"cell 1": {"from_its_crystal_eV": 5.94, "charge_correction_in_that_eV": 0.42, "film's_bonds_changed": {"broken": {"Si–O": 2}}, "neighbours_Å": "O 1.68, O 2.38, O 2.43, Si 2.50, O 2.52, O 2.52, Si 2.53", "guest's_Bader_charge_e": 1.41, "cell's_moment_μB": 1.0, "guest's_Hirshfeld_moment_μB": 0.82, "highest_filled_level": {"over_the_film's_valence_edge_eV": 0.85, "share_on_the_guest": 0.68}, "lowest_empty_level": {"over_the_film's_valence_edge_eV": 2.97, "share_on_the_guest": 0.66}, "atoms_within_3.6_Å_of_the_guest_xyz": "O -1.45 0.62 -0.57; O 1.88 -0.99 -1.07; O 1.79 1.45 0.75; Si -1.39 -1.00 1.83; O 1.60 -1.28 1.45; O 0.86 1.80 -1.53; Si -0.45 -2.32 -0.90; Si 2.02 -2.17 0.14; Si 1.55 2.69 -0.35; O -1.98 0.30 2.59; O 0.01 -2.16 -2.48; O 0.81 -3.19 -0.20; Si 1.39 -1.36 -2.67; O -0.47 -1.90 2.86; Si 1.07 -1.48 3.05; O -2.71 -1.84 1.42"}, "cell 2": {"from_its_crystal_eV": 6.07, "charge_correction_in_that_eV": 0.44, "film's_bonds_changed": {"broken": {"Si–O": 2}}, "neighbours_Å": "O 1.68, O 2.10, O 2.40, Si 2.43, Si 2.51", "guest's_Bader_charge_e": 1.36, "cell's_moment_μB": 1.0, "guest's_Hirshfeld_moment_μB": 0.85, "highest_filled_level": {"over_the_film's_valence_edge_eV": 0.2, "share_on_the_guest": 0.7}, "lowest_empty_level": {"over_the_film's_valence_edge_eV": 2.31, "share_on_the_guest": 0.68}, "atoms_within_3.6_Å_of_the_guest_xyz": "O 1.43 0.56 0.67; O -0.53 -0.46 -1.98; O -2.32 0.35 -0.48; Si -1.91 1.09 1.03; Si -0.38 -1.83 1.67; Si -2.18 0.03 -2.08; O 0.94 -2.76 1.61; Si 0.58 -0.70 -3.26; O -1.69 -2.71 1.22; O -2.11 2.68 0.83; O 1.53 0.59 -3.13; O -0.60 -1.38 3.22"}}}, "+2": {"mean_from_its_crystal_eV": {"r²SCAN": 7.11, "r²SCAN+rVV10": 7.04, "PBEsol": 7.76}, "mean_from_the_free_atom_eV": {"r²SCAN": -0.81, "r²SCAN+rVV10": -1.32, "PBEsol": -1.38, "HSE06": -1.23, "DD-PBE0": -2.15}, "r²SCAN_lowest_sites": {"cell 1": {"from_its_crystal_eV": 7.14, "charge_correction_in_that_eV": 1.66, "film's_bonds_changed": "none", "neighbours_Å": "O 2.18, O 2.19, O 2.21, O 2.22", "guest's_Bader_charge_e": 1.49, "cell's_moment_μB": 4.0, "guest's_Hirshfeld_moment_μB": 3.47, "highest_filled_level": {"over_the_film's_valence_edge_eV": 0.09, "share_on_the_guest": 0.77}, "lowest_empty_level": {"over_the_film's_valence_edge_eV": 2.96, "share_on_the_guest": 0.71}, "atoms_within_3.6_Å_of_the_guest_xyz": "O 1.57 0.87 1.24; O 1.93 -0.93 -0.43; O -1.70 1.02 0.97; O -1.03 -0.72 -1.83; Si 2.83 0.30 0.30; O -2.09 1.54 -1.81; O 0.54 -2.74 -1.51; Si -2.54 0.02 -1.94; O -3.25 -0.45 -0.55; Si -0.54 -2.12 -2.56; Si -1.54 2.68 1.35; O -0.01 2.86 1.81; Si -3.30 0.47 0.78; Si 2.11 -2.38 -1.32; Si 1.34 2.18 2.31; O 3.09 1.36 -0.87; O 0.15 3.06 -1.74"}, "cell 2": {"from_its_crystal_eV": 7.08, "charge_correction_in_that_eV": 1.73, "film's_bonds_changed": "none", "neighbours_Å": "O 2.13, O 2.19, O 2.19, O 2.21", "guest's_Bader_charge_e": 1.49, "cell's_moment_μB": 4.0, "guest's_Hirshfeld_moment_μB": 3.43, "highest_filled_level": {"over_the_film's_valence_edge_eV": 0.26, "share_on_the_guest": 0.74}, "lowest_empty_level": {"over_the_film's_valence_edge_eV": 2.84, "share_on_the_guest": 0.7}, "atoms_within_3.6_Å_of_the_guest_xyz": "O -1.52 -1.15 -0.97; O 0.99 1.75 0.86; O 1.44 -1.44 -0.82; O -1.43 1.17 1.20; Si -0.41 2.47 1.46; O 2.56 -0.54 1.41; O -2.60 -1.15 1.36; Si 2.89 -1.39 0.05; Si -2.61 -1.98 0.01; Si -1.57 -1.08 -2.67; Si -2.48 0.21 2.18; O -0.09 -1.61 -3.01; Si 1.17 -2.30 -2.26"}}}}, "doubts": ["The cells are too small for a higher charge, which may be stabler.", "Some of these results are doubtful; see the notes after them."], "notes_on_the_results": {"doubts": ["No lower charge than the stablest was tried."]}, "run_times": ["the guest's starting places, by geometry alone, 2 runs: 8 s each on 4 vCPUs (AMD EPYC 9755).", "relaxations with a learned potential, and not DFT, 12 runs (109 atoms): 3 to 25 s each on one shared H100.", "relaxations at each charge, in r²SCAN at the searches' cutoff, in our DFT code, 2 runs (109 atoms): 218 to 237 s each on one H100.", "single points in r²SCAN, then r²SCAN+rVV10, then PBEsol, with the search for lower states, in our DFT code, 8 runs (108 to 109 atoms): 68 to 292 s each on 8 vCPUs (AMD EPYC, AMD EPYC 9755, Intel Xeon).", "single points in HSE06, then DD-PBE0, with the search for lower states, in our DFT code, 2 runs (108 atoms): 13 to 14 s each on one H200.", "relaxations at each charge, in r²SCAN at the searches' cutoff, in our DFT code, 2 runs (109 atoms): 678 to 827 s each on 4 vCPUs (AMD EPYC 9755).", "single points in HSE06, then DD-PBE0, with the search for lower states, in our DFT code, 6 runs (109 atoms): 26 to 63 s each on one H100.", "relaxations of the film with the guest taken out, in r²SCAN at the searches' cutoff, in our DFT code, 2 runs (108 atoms): 262 to 285 s each on 4 vCPUs (AMD EPYC 9755).", "the free atom in r²SCAN, in our DFT code (1 atoms): 44 s on 8 vCPUs (AMD EPYC).", "the free atom in r²SCAN+rVV10, in our DFT code (1 atoms): 45 s on 8 vCPUs (AMD EPYC).", "the free atom in PBEsol, in our DFT code (1 atoms): 18 s on 8 vCPUs (AMD EPYC).", "the free atom in HSE06, in our DFT code (1 atoms): 46 s on 8 vCPUs (AMD EPYC).", "the free atom in DD-PBE0, in our DFT code (1 atoms): 85 s on 8 vCPUs (AMD EPYC 9755).", "the guest's own crystal, relaxed in r²SCAN, in our DFT code (1 atoms): 10 s on 8 vCPUs (AMD EPYC).", "the guest's own crystal, relaxed in r²SCAN+rVV10, in our DFT code (1 atoms): 9 s on 8 vCPUs (AMD EPYC).", "the guest's own crystal, relaxed in PBEsol, in our DFT code (1 atoms): 8 s on 8 vCPUs (AMD EPYC)."]}